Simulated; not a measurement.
{"formula": "Ca3SeS2", "space_group": "P-3m1", "property": "point defect", "of": {"defect": "F on S's site"}, "method": {"name": "HSE06 supercell at one k-point, with the atoms held where r²SCAN left them after a search in PBEsol, and corrected for its size", "program": "VASP 6.6.1, with our DFT code for the band gap and the permittivities, and pydefect 0.10.1 for the correction"}, "notes": ["Charges from +1 to −1 were calculated, in a supercell of 54 atoms whose images lie 12.2 Å apart. There, at one mean-value k-point, away from Γ, VASP relaxed eleven defect structures with PBEsol, and then, with r²SCAN, the best at each charge that the defect held. A relaxation stops, often at its first step in the second functional, once it is predicted to gain under 4 meV more in the first or 8 meV in the second, and that gain is counted. One that runs out of steps may have up to 50 meV left. The size correction (after Kumagai and Oba) uses a static permittivity of 10.9 to 11.0 by axis.", "Only the nearest neighbours are listed, so longer bonds may be left out.", "The remaining notes are on the crystal's structure and ground state.", "The gap in r²SCAN is typically 20 to 30% too narrow, by our tests."], "caution": "Some of these results are doubtful; see the notes after them.", "values": {"host_band_gap_eV": 3.11, "stable_charges": [1, 0], "transition_levels": [{"charges": "+1/0", "above_valence_band_eV": 3.06, "below_conduction_band_eV": 0.05, "kind": "shallow donor"}]}, "structure": {"cell": {"a": 4.083, "c": 10.008}, "sites": [["Ca", "1a", 0, 0, 0], ["Ca", "2d", "1/3", "2/3", 0.3255], ["Se", "1b", 0, 0, 0.5], ["S", "2d", "1/3", "2/3", 0.8372]], "relaxed_in": "r²SCAN", "starting_structure": "a calculated one from the Open Quantum Materials Database"}, "ground_state": {"method": "r²SCAN", "program": "our DFT code", "energy_above_hull_meV_per_atom": 7, "magnetic_order": "none"}, "notes_on_the_results": {"notes": ["VASP then ran HSE06 on two of the defect's structures and on the perfect cell, with the atoms held. Those are the states that were stable in r²SCAN or might become so, and the hybrid hasn't tested any other charge. The valence-band top is the perfect cell's highest level, moved by r²SCAN's step from its k-point to the true top, and the gap of 3.1 eV is HSE06's by our DFT code.", "As the Fermi level rises through the gap, the defect's charge goes from +1 to 0. (+1/0) is shallow: no deeper state of its electron was found, and a hydrogen-like model with a calculated band mass of 0.42 free-electron masses binds it by roughly 0.047 eV. No negative state was found to be stable in the gap.", "Counting from the valence-band top, the study from r²SCAN's energies, in the same gap, has (+1/0) shallow, about 0.047 eV from the conduction-band bottom by a hydrogen-like model.", "At a charge of +1, it has 3 Ca at 2.44 to 2.54 Å, where S had 6 Ca at 2.87 Å (of which 3 Ca are now 3.45 to 3.53 Å away), and lies 0.7 Å off the site.", "In HSE06 some of the charge is in a band at a charge of 0, so that state is left out.", "At a charge of −1 the extra electrons spread widely from each of the search's usual starting structures that settled in PBEsol, whose conduction band lies too low. So four distorted starting structures were relaxed again at a k-point where that band lies 0.56 eV higher. None gave a settled structure with those electrons localised in the gap. A DX centre isn't ruled out.", "These further numbers aren't settled. A state at a charge of 0 isn't counted, since some of the charge is in a band. If it is counted, then by HSE06's own states, at +1 and 0, (+1/0) lies 0.11 eV inside the conduction band. The energy of so spread an electron depends on the cell. At its one k-point, the perfect crystal's lowest empty level lies 0.33 eV above the conduction-band bottom, and the electron gains up to 0.10 eV by exchange with itself.", "A shallow level's depth isn't the hybrid's own, since the model takes its mass and permittivity from the study in r²SCAN. HSE06 often makes so wide a gap too narrow, by a few tenths of an eV or, in the widest, by over 2 eV, so levels may lie further from one edge or both than is given, and one just inside the true gap may be missed."], "on_the_method": {"known_error": "Twenty donors' levels were 0.13 eV from measured ones on average, but the eight deeper than 0.1 eV were 0.3 off and the worst 1.2."}}, "run_times": {"this_property": ["Our DFT code, r²SCAN single point (6 atoms, 72 k-points): 5 s on 4 vCPUs (Intel Xeon).", "Our DFT code, HSE06 single point (6 atoms, 72 k-points): 17 s on 16 vCPUs (AMD EPYC).", "Our DFT code, r²SCAN single point with band energies (6 atoms, 144 k-points, bands at 4 k-points): 5 s on 4 vCPUs (Intel Xeon).", "Our DFT code, r²SCAN DFPT Γ-point phonons, permittivity and Born charges with their ground state (6 atoms, 72 k-points, further k-points of its own for the field's response): 41 s on 4 vCPUs (Intel Xeon).", "pydefect, finite-size charge corrections, 10 runs: 2 to 3 s each on 4 vCPUs, summing to 21 s.", "Its runs, timed or not, include those on the perfect crystal, and the semilocal search for the defect's structures."]}}